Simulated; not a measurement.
{"material": "amorphous Ta₀.₉Si₀.₁O₁.₇₈N₀.₄₅ on GaN", "family": "amorphous insulators on GaN and silicon carbide", "design": {"channel": "GaN", "host": "Ta", "guest": "Si", "share": 0.1, "nitrogen": 0.2}, "what": "one cell of amorphous Ta₀.₉Si₀.₁O₁.₇₈N₀.₄₅", "formula": "Ta28N14O55Si3", "method": "Quenched from the melt with the learned potential PET-MAD, which also gave the vibrations, and relaxed with its cell in r²SCAN (our DFT code). The gap with vibrations is from one snapshot, so its difference from the gap at rest is noisy. A gap is at Γ. It passes over one filled level for every 20 anions, and up to as many empty ones that are spread over fewer than ten atoms. The optical permittivity is from r²SCAN in VASP.", "check_against_measurements": {"summary": "Barriers for holes were compared with 18 photoemission values from three groups, mostly of simple oxides on GaN. A change of insulator within one group's values was 0.63 eV off, against 1.03 eV for predicting no change, but among the metal oxides alone it was hardly better than predicting no change. Barriers for electrons failed the same check (1.6 eV off, no better than no change), and oxynitrides, the interface's own dipole and the other properties are unchecked.", "properties": {"barrier for holes": {"bar": "missed, with an error in a change of 0.63 eV, where 0.5 was allowed and predicting no change gives 1.03", "least_change_taken_as_resolved": "0.65 eV"}}, "failed": {"barrier for electrons": "an error in a change of 1.63 eV, against a bar of 0.50 and 1.60 for predicting no change"}}, "known_limit": "Against 12 measured cases on GaN and SiC, ten of this method's conduction edges were within about 0.8 eV, as often high as low. MgO's was about 3 eV too low, and that of an oxide of Al and Ti 1.5 eV too high. So a change in the barrier for electrons between insulators was no better than predicting none.", "caveats": ["By our own rule, a cell is partly crystallised if its cations' strongest Bragg peak is over half a perfect crystal's. Glassy ones have 0.15 to 0.4 of it, and some lie between.", "The hybrid's gaps of these glasses can miss those of real films by about 2 eV either way. Silica's is 9.9 eV against a measured 8.9 (Afanas'ev and Stesmans, 2000), and MgO's barriers on GaN are 2.3 eV for holes and 0.1 for electrons, against a measured 1.2 and 2.8 (Supardan and colleagues, 2019)."], "quench_ps": 13.8, "partly_crystallised": false, "density_g_cm3": 7.099, "optical_permittivity_zz": 4.618, "gap_ev": {"r2scan": 2.899, "hse06": 3.756, "dielectric_dependent_pbe0": 4.243, "dielectric_dependent_pbe0_with_vibrations": 4.227}, "cations": {"Si": {"anions_around": 4.0, "median_bond_angstrom": 1.66}, "Ta": {"anions_around": 5.643, "median_bond_angstrom": 1.982}}, "largest_force_left_ev_angstrom": 0.038, "structure_from_learned_potential": {"lattice_angstrom": [[11.318, 0.0, 0.0], [0.0, 11.318, 0.0], [0.0, 0.0, 11.318]], "sites_fractional": [["O", 0.4608, 0.3849, 0.6608], ["O", 0.2526, 0.744, 0.713], ["O", 0.9697, 0.8191, 0.367], ["Si", 0.8409, 0.1487, 0.8894], ["Ta", 0.0278, 0.3101, 0.0727], ["O", 0.3317, 0.0331, 0.152], ["Ta", 0.5688, 0.1719, 0.9853], ["Ta", 0.418, 0.7482, 0.6729], ["O", 0.8353, 0.2268, 0.3445], ["O", 0.7533, 0.9298, 0.2101], ["Ta", 0.4661, 0.0134, 0.7592], ["N", 0.4609, 0.0477, 0.9395], ["O", 0.0369, 0.417, 0.9346], ["Ta", 0.4075, 0.1556, 0.2199], ["O", 0.9055, 0.0072, 0.4779], ["O", 0.145, 0.5354, 0.6851], ["N", 0.8388, 0.9112, 0.6645], ["O", 0.1151, 0.1959, 0.9846], ["O", 0.4485, 0.2865, 0.1128], ["O", 0.3419, 0.7419, 0.3135], ["Ta", 0.7121, 0.5948, 0.2884], ["Ta", 0.3566, 0.9066, 0.9917], ["O", 0.498, 0.152, 0.6695], ["N", 0.953, 0.0415, 0.8852], ["O", 0.387, 0.9218, 0.6486], ["O", 0.0441, 0.2503, 0.242], ["N", 0.0791, 0.0761, 0.6769], ["O", 0.9346, 0.2186, 0.5397], ["Ta", 0.7916, 0.5692, 0.6935], ["O", 0.0208, 0.8004, 0.8563], ["Ta", 0.8031, 0.3328, 0.4774], ["N", 0.7275, 0.4744, 0.839], ["Ta", 0.5174, 0.4482, 0.0959], ["O", 0.2177, 0.5272, 0.3135], ["Si", 0.7357, 0.8542, 0.7614], ["Ta", 0.4898, 0.5142, 0.5267], ["Ta", 0.1542, 0.4383, 0.8205], ["O", 0.8754, 0.2681, 0.9669], ["O", 0.496, 0.9194, 0.3447], ["Ta", 0.0998, 0.6922, 0.7352], ["O", 0.5045, 0.8619, 0.0813], ["O", 0.1498, 0.4074, 0.1314], ["Ta", 0.4929, 0.7506, 0.4097], ["Ta", 0.1421, 0.0957, 0.8481], ["Ta", 0.9146, 0.0727, 0.6485], ["Ta", 0.1431, 0.2227, 0.5684], ["O", 0.8811, 0.5928, 0.0018], ["O", 0.2887, 0.2614, 0.2829], ["O", 0.7943, 0.8613, 0.8935], ["N", 0.3876, 0.6517, 0.5293], ["O", 0.102, 0.6503, 0.1488], ["O", 0.4073, 0.8386, 0.8528], ["O", 0.6145, 0.9306, 0.7568], ["N", 0.7065, 0.1092, 0.9349], ["N", 0.1567, 0.286, 0.7408], ["O", 0.6528, 0.3327, 0.0376], ["O", 0.8224, 0.6842, 0.5353], ["Ta", 0.1703, 0.37, 0.3013], ["Ta", 0.5585, 0.4583, 0.7945], ["O", 0.7823, 0.4621, 0.3694], ["N", 0.5829, 0.5959, 0.408], ["Ta", 0.9692, 0.126, 0.3605], ["O", 0.2007, 0.9642, 0.9355], ["N", 0.3094, 0.231, 0.5695], ["N", 0.4513, 0.3846, 0.4261], ["O", 0.6322, 0.5075, 0.6312], ["O", 0.831, 0.181, 0.747], ["O", 0.1379, 0.6183, 0.8978], ["O", 0.8532, 0.4381, 0.5977], ["O", 0.5129, 0.2934, 0.8554], ["O", 0.1208, 0.1184, 0.4323], ["O", 0.3976, 0.5443, 0.162], ["O", 0.6118, 0.7526, 0.2678], ["O", 0.939, 0.6122, 0.7486], ["O", 0.1113, 0.3543, 0.4586], ["O", 0.565, 0.0929, 0.1588], ["O", 0.291, 0.7669, 0.0759], ["O", 0.478, 0.6111, 0.7524], ["Ta", 0.9098, 0.8202, 0.5265], ["Ta", 0.7842, 0.4397, 0.0128], ["O", 0.5459, 0.803, 0.5566], ["N", 0.3072, 0.1113, 0.7982], ["O", 0.8336, 0.6972, 0.2395], ["N", 0.9628, 0.8379, 0.0597], ["Ta", 0.3455, 0.2656, 0.7452], ["O", 0.8948, 0.4042, 0.1325], ["Ta", 0.5846, 0.9183, 0.2079], ["Ta", 0.0199, 0.6771, 0.0094], ["O", 0.6583, 0.2717, 0.5195], ["Si", 0.9298, 0.8983, 0.9215], ["N", 0.6672, 0.5221, 0.1413], ["O", 0.4664, 0.1389, 0.3778], ["O", 0.3115, 0.4063, 0.8554], ["O", 0.7122, 0.7153, 0.7381], ["Ta", 0.2726, 0.6521, 0.1995], ["O", 0.5045, 0.5118, 0.9505], ["O", 0.9672, 0.0162, 0.2402], ["Ta", 0.9005, 0.8566, 0.2182], ["Ta", 0.4804, 0.2434, 0.5057], ["O", 0.0498, 0.7778, 0.5981]]}, "structure_after_r2scan": {"lattice_angstrom": [[11.479, 0.104, 0.076], [0.104, 11.203, 0.16], [0.076, 0.16, 11.33]], "sites_fractional": [["O", 0.4619, 0.3861, 0.6643], ["O", 0.25, 0.7486, 0.7145], ["O", 0.9582, 0.8134, 0.3683], ["Si", 0.8395, 0.1513, 0.8862], ["Ta", 0.0237, 0.3037, 0.0717], ["O", 0.3352, 0.0341, 0.1504], ["Ta", 0.5723, 0.1715, 0.9845], ["Ta", 0.4126, 0.7543, 0.6698], ["O", 0.8417, 0.2286, 0.3503], ["O", 0.7524, 0.9316, 0.2021], ["Ta", 0.4689, 0.0133, 0.7629], ["N", 0.4642, 0.0491, 0.9383], ["O", 0.0341, 0.4123, 0.9329], ["Ta", 0.4089, 0.1545, 0.2207], ["O", 0.9138, 0.0048, 0.4865], ["O", 0.1492, 0.5378, 0.684], ["N", 0.8391, 0.9088, 0.6679], ["O", 0.1081, 0.1884, 0.9808], ["O", 0.4467, 0.2875, 0.1119], ["O", 0.3422, 0.741, 0.3106], ["Ta", 0.7096, 0.5953, 0.2881], ["Ta", 0.3587, 0.9092, 0.9935], ["O", 0.494, 0.1569, 0.6706], ["N", 0.9494, 0.0402, 0.8728], ["O", 0.3872, 0.9288, 0.6506], ["O", 0.0479, 0.2419, 0.2399], ["N", 0.0847, 0.0737, 0.6778], ["O", 0.9389, 0.2151, 0.543], ["Ta", 0.796, 0.5686, 0.6945], ["O", 0.0173, 0.798, 0.8563], ["Ta", 0.8034, 0.3311, 0.4828], ["N", 0.7282, 0.4731, 0.8441], ["Ta", 0.5184, 0.4482, 0.0954], ["O", 0.2156, 0.5243, 0.3091], ["Si", 0.7364, 0.8524, 0.7651], ["Ta", 0.491, 0.5213, 0.5358], ["Ta", 0.1525, 0.4365, 0.8206], ["O", 0.8745, 0.2649, 0.9674], ["O", 0.4917, 0.9239, 0.3332], ["Ta", 0.1, 0.6929, 0.7341], ["O", 0.5069, 0.8582, 0.0772], ["O", 0.1421, 0.4051, 0.1269], ["Ta", 0.4902, 0.7555, 0.4075], ["Ta", 0.145, 0.0934, 0.8455], ["Ta", 0.9199, 0.0704, 0.6576], ["Ta", 0.1449, 0.2231, 0.5652], ["O", 0.8833, 0.5895, 0.0071], ["O", 0.2903, 0.2619, 0.2826], ["O", 0.7919, 0.8607, 0.897], ["N", 0.3844, 0.6594, 0.5272], ["O", 0.1045, 0.6546, 0.1479], ["O", 0.408, 0.8437, 0.8523], ["O", 0.6165, 0.9318, 0.7551], ["N", 0.7084, 0.1084, 0.9338], ["N", 0.155, 0.2879, 0.735], ["O", 0.6522, 0.331, 0.0446], ["O", 0.8205, 0.6826, 0.5432], ["Ta", 0.1677, 0.3674, 0.2946], ["Ta", 0.5631, 0.4569, 0.7965], ["O", 0.7796, 0.4623, 0.3733], ["N", 0.5832, 0.6015, 0.413], ["Ta", 0.9734, 0.1242, 0.3651], ["O", 0.2022, 0.9609, 0.9358], ["N", 0.3093, 0.2368, 0.5646], ["N", 0.4549, 0.3957, 0.4324], ["O", 0.6368, 0.505, 0.6363], ["O", 0.8306, 0.1868, 0.744], ["O", 0.1347, 0.6142, 0.897], ["O", 0.8539, 0.4339, 0.6016], ["O", 0.5215, 0.2952, 0.8577], ["O", 0.1237, 0.1152, 0.4345], ["O", 0.3992, 0.5448, 0.1622], ["O", 0.6132, 0.7538, 0.2681], ["O", 0.9414, 0.6076, 0.748], ["O", 0.105, 0.3523, 0.4521], ["O", 0.5647, 0.0939, 0.1552], ["O", 0.2939, 0.7682, 0.0738], ["O", 0.4775, 0.6117, 0.743], ["Ta", 0.9083, 0.819, 0.5296], ["Ta", 0.7824, 0.4399, 0.0182], ["O", 0.5406, 0.8093, 0.5514], ["N", 0.3084, 0.1145, 0.7994], ["O", 0.8302, 0.6959, 0.2387], ["N", 0.9602, 0.8385, 0.0584], ["Ta", 0.3419, 0.2683, 0.7392], ["O", 0.891, 0.3938, 0.1348], ["Ta", 0.5855, 0.9164, 0.1997], ["Ta", 0.0197, 0.6751, 0.0108], ["O", 0.6589, 0.2703, 0.5202], ["Si", 0.9258, 0.8969, 0.9194], ["N", 0.6659, 0.5236, 0.1412], ["O", 0.4734, 0.147, 0.3771], ["O", 0.3069, 0.4006, 0.8549], ["O", 0.7126, 0.7129, 0.7455], ["Ta", 0.2743, 0.652, 0.2005], ["O", 0.5039, 0.5143, 0.9489], ["O", 0.963, 0.0142, 0.2461], ["Ta", 0.8972, 0.8576, 0.217], ["Ta", 0.483, 0.248, 0.5057], ["O", 0.0502, 0.7762, 0.5943]]}, "run_times": ["r²SCAN and HSE06 on the channel's crystal in our DFT code (4 atoms): 11 s on 16 vCPUs (Intel Xeon).", "melt, quench and vibrations of the glass with PET-MAD, 6 runs (100 atoms): 990 to 1,736 s each on 4 vCPUs (AMD EPYC, Intel Xeon).", "r²SCAN relaxation of the glass in our DFT code, 6 runs (100 atoms): 246 to 789 s each on 16 vCPUs (Intel Xeon).", "levels of the glass in our DFT code, once with HSE06 and twice with dielectric-dependent PBE0, 6 runs (100 atoms): 361 to 984 s each on 16 vCPUs (Intel Xeon).", "melt and quench of the insulator on the channel with PET-MAD, 10 runs (283 atoms): 893 to 1,478 s each on 16 vCPUs (AMD EPYC, Intel Xeon).", "r²SCAN relaxation of the stack in our DFT code, 10 runs (373 atoms): 427 to 1,465 s each on 16 vCPUs (Intel Xeon)."]}